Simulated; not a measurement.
{"formula": "NaTl2AgF6", "space_group": "R3", "property": "relaxed structure and formation energy", "method": {"name": "r²SCAN", "program": "our DFT code", "known_error": "On oxides and halides in our tests, it missed measured formation enthalpies by 0.07 eV per atom and volumes by 1% on average. Its competing phases and elements may have used any of our builds. Put on one zero, their energies agreed within 0.13 meV per atom in nine of ten, but about one magnetic run in fifty ended in another state."}, "notes": ["The values with spin–orbit coupling rest on a further run, with no atom moved. All the others leave it out. In our tests on six compounds, our DFT code and VASP differed by 0.01 eV per atom on average in the coupling's effect on the formation energy.", "The hull is built from a list of measured and predicted phases of these elements, in the same method. Most of those were relaxed by a learned potential and then loosely by DFT, which in a few left the potential's cell as it was.", "In our tests the cohesive energies of 22 transition metals missed by 0.4 eV per atom on average, and a compound carries its elements' errors in proportion.", "Without spin–orbit coupling, which lowers free atoms of Tl, Pb, Bi and Po, the cohesive energy is too high.", "A label such as Tl1 counts that element's sites, in the structure's order.", "The formation energy is relative to bcc Na, hcp Tl, fcc Ag and F₂ molecules.", "Our list of phases has no other structure of this formula, so none was compared.", "r²SCAN puts Cu's and Ag's filled d levels too high, so such a compound's gap is typically 1 to 2 eV too narrow, and can close.", "With spin–orbit coupling a gap in r²SCAN is usually too narrow, so it needn't be nearer the real one than the gap without."], "values": {"formation_energy_eV_per_atom": -2.014, "energy_above_hull_meV_per_atom": 39, "cohesive_energy_eV_per_atom": 3.35, "band_gap_eV": 2.27, "gap_is_direct": true, "least_direct_gap_eV": 2.27, "density_g_per_cm3": 6.4, "volume_Å3_per_atom": 16.95, "magnetic_order": "none", "formation_energy_with_spin_orbit_eV_per_atom": -1.981, "band_gap_with_spin_orbit_eV": 2.16, "least_direct_gap_with_spin_orbit_eV": 2.18, "dimensions_of_bonding": 3, "is_polar": true, "nearest_neighbours_Å": {"Tl–F": 2.16, "Na–F": 2.28, "Ag–F": 2.39}, "neighbours": {"Na": "6 F (3 at 2.28 and 3 at 2.39 Å) [NaF₆ octahedron, angles 73 to 103°]", "Tl1": "6 F (3 at 2.16 and 3 at 2.21 Å) [TlF₆ octahedron, angles 80 to 102°]", "Tl2": "6 F (3 at 2.63 and 3 at 2.87 Å) [TlF₆ octahedron, angles 79 to 110°]", "Ag": "6 F (3 at 2.39 and 3 at 2.57 Å) [AgF₆ octahedron, angles 73 to 101°]", "F1": "2 Tl at 2.16 and 2.87 Å, 1 Na at 2.28 Å and 1 Ag at 2.57 Å", "F2": "2 Tl at 2.21 and 2.63 Å, 1 Na at 2.39 Å and 1 Ag at 2.39 Å"}, "shortest_distances_of_other_pairs_Å": {"Na–Tl": 3.22, "Tl–Ag": 3.23}, "lowest_mixture_of_other_formulas": [{"formula": "NaTl3F6", "space_group": "Fm-3m", "share_of_atoms": 0.417, "formation_energy_eV_per_atom": -2.209, "structure_is_from": "the Materials Project"}, {"formula": "NaTlF4", "space_group": "P4/mmm", "share_of_atoms": 0.35, "formation_energy_eV_per_atom": -2.377, "structure_is_by_analogy": true}, {"formula": "TlAg2F5", "space_group": "Pnma", "share_of_atoms": 0.133, "formation_energy_eV_per_atom": -1.617, "structure_is_from": "Alexandria"}, {"formula": "Ag2F", "space_group": "P-3m1", "share_of_atoms": 0.1, "formation_energy_eV_per_atom": -0.847, "structure_is_from": "the Materials Project"}], "energy_above_that_mixture_meV_per_atom": 39}, "structure": {"cell": {"a": 6.165, "c": 15.451}, "sites": [["Na", "3a", 0, 0, 0], ["Tl", "3a", 0, 0, 0.2081], ["Tl", "3a", 0, 0, 0.7242], ["Ag", "3a", 0, 0, 0.5152], ["F", "9b", 0.0262, 0.6812, 0.9363], ["F", "9b", 0.0431, 0.2844, 0.1123]], "relaxed_in": "r²SCAN", "before_relaxation": {"source": "a calculated one from the Alexandria database", "space_group": "P1", "cell": {"a": 6.274, "b": 6.28, "c": 6.32, "alpha": 119, "beta": 90.18, "gamma": 119.78}, "sites": [["Na", "1a", 0, 0, 0], ["Tl", "1a", 0.278, 0.5531, 0.835], ["Tl", "1a", 0.7916, 0.581, 0.3723], ["Ag", "1a", 0.4878, 0.9788, 0.464], ["F", "1a", 0.0378, 0.7728, 0.1837], ["F", "1a", 0.1701, 0.8045, 0.6544], ["F", "1a", 0.4105, 0.4366, 0.1796], ["F", "1a", 0.6432, 0.4968, 0.663], ["F", "1a", 0.7402, 0.151, 0.1896], ["F", "1a", 0.8504, 0.0165, 0.6506]]}}, "notes_on_the_results": {"notes": ["DFT reaches this structure both by itself and after a learned potential has taken the relaxation's first steps. No distortion of lower symmetry was looked for, except any that an order of spins or orbitals brings, so the crystal may be unstable against one.", "The crystal's relaxation began in space group P1 with 10 atoms in the primitive cell, and ended within 0.03 Å of the higher symmetry of space group R3.", "Through its 6 F, Na shares a face with 1 Tl, edges with 3 Tl, and corners with 3 Tl and 6 Ag. Through its 6 F, Tl1 shares a face with 1 Na, edges with 3 Ag, and corners with 3 Na and 6 Tl (Tl–F–Tl 123 to 128°). Through its 6 F, Tl2 shares a face with 1 Ag, edges with 3 Na, and corners with 6 Tl (Tl–F–Tl 123 to 128°) and 3 Ag. Through its 6 F, Ag shares a face with 1 Tl, edges with 3 Tl, and corners with 6 Na and 3 Tl.", "No moments survive from a start with parallel spins.", "The band gap is direct, at the zone-boundary point k = (0, 0, 1.5). The valence bands are as high at a point near k = (0.19, 0.37, 0.43), to within 0.01 eV. Here k is in the reciprocal axes of the conventional cell."]}, "run_times": {"relaxation_and_ground_state": ["The learned potential PET-MAD, first guess at the structure, which DFT may not use (10 atoms): 13 s on 4 vCPUs (AMD EPYC).", "Our DFT code, r²SCAN single point, 3 runs (10 atoms): from 16 s (60 k-points) to 30 s (60 k-points, spin-polarised) on 4 vCPUs (Intel Xeon), summing to 73 s.", "Our DFT code, r²SCAN relaxation, 3 runs (10 atoms): from 7 s (48 k-points, 6 steps) to 25 s (60 k-points, 9 steps) on 16 vCPUs (Intel Xeon), summing to 44 s.", "Our DFT code, r²SCAN single point with band energies (10 atoms, 60 k-points, bands at 229 k-points): 25 s on 16 vCPUs (Intel Xeon).", "Our DFT code, r²SCAN single point with band energies, 2 runs (10 atoms, 60 k-points): 25 s (bands at 30 k-points) and 36 s (bands at 83 k-points) on 4 vCPUs (Intel Xeon).", "Our DFT code, r²SCAN+SOC single point with band energies, 2 runs (10 atoms, 60 k-points): 14 s (bands at 16 k-points) and 15 s (with a search for the band edges over many further k-points) on 16 vCPUs (Intel Xeon).", "Together these used 36 vCPU-minutes."]}}